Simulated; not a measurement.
{"formula": "Ce2Ir4GeSi3", "space_group": "P-4m2", "property": "relaxed structure and formation energy", "method": {"name": "r²SCAN", "program": "dft", "known_error": "On alloys and other crystals with few anions or none in our tests, it missed measured formation enthalpies by 0.05 eV per atom and volumes by 1.5% on average. Its competing phases and elements may have used any of our builds. Put on one zero, their energies agreed within 0.13 meV per atom in nine of ten, but about one magnetic run in fifty ended in another state."}, "notes": ["A learned potential took the relaxation's first steps, and DFT finished it. No distortion of lower symmetry was looked for, except any that an order of spins or orbitals brings, so the crystal may be unstable against one.", "The values with spin–orbit coupling rest on a further run, with no atom moved and the spins started along c. All the others leave it out.", "The hull is built from a list of measured and predicted phases of these elements, in the same method. Most of those were relaxed by a learned potential and then loosely by DFT, which in a few left the potential's cell as it was.", "In our tests the cohesive energies of 22 transition metals missed by 0.4 eV per atom on average, and a compound carries its elements' errors in proportion.", "The states at the Fermi level are averaged over about 0.1 eV.", "A label such as Ir1 counts that element's sites, in the structure's order.", "The formation energy is relative to fcc Ce, fcc Ir, diamond Ge and diamond Si.", "Our list of phases has no other structure of this formula, so none was compared.", "r²SCAN leaves the 4f electron of trivalent Ce at the Fermi level, which can make an insulator a metal. A partly filled 4f shell has several states in r²SCAN, and a calculation can end in one that is up to 0.1 eV per atom above the lowest.", "r²SCAN can give a metal moments that are too large, or that the real one lacks, and can choose the wrong order.", "The moment on Ce is the spin alone, without the orbital moment, which opposes the spin and is usually larger."], "caution": "Some of these results are doubtful; see the notes after them.", "values": {"formation_energy_eV_per_atom": -1.064, "energy_above_hull_meV_per_atom": 0, "cohesive_energy_eV_per_atom": 6.5, "band_gap_eV": 0.0, "states_at_fermi_level_per_eV_per_atom": 0.65, "unenhanced_sommerfeld_coefficient_mJ_per_K2_per_mol_of_atoms": 1.54, "density_g_per_cm3": 11.57, "volume_Å3_per_atom": 17.31, "magnetic_order": "antiferromagnetic", "kind_of_order_is_decided_in_this_method": false, "net_moment_μB_per_formula_unit": 0.0, "formation_energy_with_spin_orbit_eV_per_atom": -1.056, "band_gap_with_spin_orbit_eV": 0.0, "states_at_fermi_level_with_spin_orbit_per_eV_per_atom": 0.64, "dimensions_of_bonding": 3, "is_polar": false, "nearest_neighbours_Å": {"Ir–Si": 2.38, "Ir–Ge": 2.46, "Ce–Ir": 3.16}, "neighbours": {"Ce": "8 Ir (4 at 3.16 and 4 at 3.28 Å), 2 Ge at 3.20 Å and 6 Si (2 at 3.20 and 4 at 3.21 Å) [1 more Si at 3.79 Å]", "Ir1 and Ir2": "4 Si at 2.44 Å, 4 Ir at 2.96 Å and 4 Ce at 3.28 Å", "Ir3": "3 Si (1 at 2.38 and 2 at 2.46 Å), 2 Ge at 2.46 Å and 4 Ce at 3.16 Å", "Ge": "4 Ir at 2.46 Å, 4 Si at 2.96 Å and 4 Ce at 3.20 Å", "Si1": "4 Ir at 2.46 Å, 4 Ge at 2.96 Å and 4 Ce at 3.20 Å", "Si2": "5 Ir (1 at 2.38 and 4 at 2.44 Å) and 4 Ce at 3.21 Å [1 more Ce at 3.79 Å]"}, "shortest_distances_of_other_pairs_Å": {"Si–Si": 3.89}, "lowest_mixture_of_other_formulas": [{"formula": "CeIr2Si2", "space_group": "P4/nmm", "share_of_atoms": 0.75, "formation_energy_eV_per_atom": -1.128, "structure_is_from": "the Materials Project"}, {"formula": "CeIr2Ge2", "space_group": "P4/nmm", "share_of_atoms": 0.25, "formation_energy_eV_per_atom": -0.858, "structure_is_from": "the Materials Project"}], "energy_above_that_mixture_meV_per_atom": -3}, "structure": {"cell": {"a": 4.182, "c": 9.9}, "sites": [["Ce", "2g", 0, 0.5, 0.2551], ["Ir", "1a", 0, 0, 0], ["Ir", "1b", 0.5, 0.5, 0], ["Ir", "2g", 0, 0.5, 0.6317], ["Ge", "1c", 0.5, 0.5, 0.5], ["Si", "1d", 0, 0, 0.5], ["Si", "2g", 0, 0.5, 0.8722]], "relaxed_in": "r²SCAN", "before_relaxation": {"source": "a calculated one from the Alexandria database", "space_group": "P-4m2", "cell": {"a": 4.184, "c": 9.981}, "sites": [["Ce", "2g", 0, 0.5, 0.2551], ["Ir", "1a", 0, 0, 0], ["Ir", "1b", 0.5, 0.5, 0], ["Ir", "2g", 0, 0.5, 0.6324], ["Ge", "1c", 0.5, 0.5, 0.5], ["Si", "1d", 0, 0, 0.5], ["Si", "2g", 0, 0.5, 0.8716]]}}, "notes_on_the_results": {"notes": ["The CeIr₂Si₂ in the mixture lies 2 meV per atom below a measured form, which is in space group I4/mmm (COD 1535978).", "The relaxed crystal is itself among the listed phases, one from Alexandria.", "The magnetic order is undecided, since the lowest states are too close to rank with confidence."]}, "run_times": {"relaxation_and_ground_state": ["The learned potential PET-MAD, first guess at the structure, which DFT may not use (10 atoms): 12 s on 4 vCPUs (AMD EPYC).", "r²SCAN single point, 7 runs: from 6 s (10 atoms, 196 k-points, light settings) to 32 s (20 atoms, 98 k-points, spin-polarised, light settings) on 4 vCPUs (AMD EPYC), summing to 1.9 min.", "r²SCAN single point, 6 runs (spin-polarised): from 11 s (10 atoms, 576 k-points) to 97 s (20 atoms, 288 k-points) on 16 vCPUs, summing to 3.4 min.", "r²SCAN relaxation (10 atoms, 256 k-points, spin-polarised, 5 steps): 38 s on 16 vCPUs (Intel Xeon).", "r²SCAN single point with band energies (20 atoms, 288 k-points, bands at 96 k-points, spin-polarised): 47 s on 16 vCPUs (AMD EPYC).", "r²SCAN single point with density of states (20 atoms, 50 k-points, 400-point k-mesh for the density of states, spin-polarised): 46 s on 16 vCPUs (Intel Xeon).", "r²SCAN+SOC single point with density of states (20 atoms, 50 k-points, 400-point k-mesh for the density of states): 1.8 min on 16 vCPUs (Intel Xeon).", "Together these used 2.1 vCPU-hours."]}}